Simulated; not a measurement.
{"formula": "KLiCd3O4", "space_group": "Cm", "property": "band gap", "method": {"name": "HSE06, without phonons or spin–orbit coupling, but for the values that name the coupling", "program": "dft", "known_error": "In our tests on 31 oxides and halides of Zn, Cd, Ga, In, Ge, Sn or Sb, HSE06's gap was nearly always narrower than the measured one, by 0.55 eV on average."}, "values": {"band_gap_eV": 2.04, "gap_type": "direct", "valence_top_at": "Γ", "conduction_bottom_at": "Γ", "least_direct_gap_eV": 2.04, "band_gap_with_spin_orbit_eV": 2.04}, "structure": {"cell": {"a": 11.818, "b": 3.609, "c": 8.622, "beta": 132.61}, "sites": [["K", "2a", 0, 0, 0], ["Li", "2a", 0.435, 0, 0.6578], ["Cd", "2a", 0.1827, 0, 0.8296], ["Cd", "2a", 0.6909, 0, 0.4817], ["Cd", "2a", 0.8729, 0, 0.2635], ["O", "2a", 0.2741, 0, 0.6807], ["O", "2a", 0.4511, 0, 0.199], ["O", "2a", 0.6442, 0, 0.937], ["O", "2a", 0.9067, 0, 0.5402]], "relaxed_in": "r²SCAN", "starting_structure": "a calculated one, made by putting other elements into a structure from the Materials Project or the Crystallography Open Database and relaxing it with the learned potential PET-OMat"}, "ground_state": {"method": "r²SCAN", "program": "dft", "energy_above_hull_meV_per_atom": 1, "band_gap_eV": 1.14, "magnetic_order": "none"}, "notes_on_the_results": {"notes": ["Spin–orbit coupling doesn't change the gap in r²SCAN on this structure, and so is taken not to change HSE06's."]}, "run_times": {"this_property": ["HSE06 single point with band energies (9 atoms, 135 k-points, bands at 5 k-points): 23 s on 16 vCPUs (AMD EPYC).", "r²SCAN+SOC single point with band energies (9 atoms, 81 k-points, with a search for the band edges over many further k-points): 15 s on 16 vCPUs (AMD EPYC).", "Together these used 10 vCPU-minutes.", "Of these, the runs added for a study of the band edges with spin–orbit coupling (methods run: r²SCAN+SOC) used 4.0 vCPU-minutes.", "A calculation may also rest on runs that weren't added for it."]}}